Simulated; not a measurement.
{"formula": "Co8NiSi4B2", "space_group": "I-42m", "property": "magnetic moments under pressure", "method": {"name": "r²SCAN, from cells of slightly less and more volume with the shape and atoms relaxed, at 0 K", "program": "dft", "known_error": "In our tests of r²SCAN on three strongly magnetic metals, the net moment's fall with pressure was within 12% of the measured one in two of them, but three times too small in YFe₂, and in 29 crystals whose d ln m/d ln V was 1 or more, another meta-GGA found no magnetic order in half, and typically differed by a factor of two in the rest."}, "notes": ["The remaining notes are on the crystal's structure and ground state.", "r²SCAN puts the magnetic metals Cr, Fe and Co too low in energy beside many of their compounds, so one that has been made can seem unstable, most of all where that element is among its competing phases.", "r²SCAN can give a metal moments that are too large, or that the real one lacks, and can choose the wrong order."], "values": {"log_moment_slope_with_log_volume": 1.39, "hydrostatic_bulk_modulus_GPa": 230}, "structure": {"cell": {"a": 8.487, "c": 4.173}, "sites": [["Co", "16j", 0.0767, 0.294, 0.2438], ["Ni", "2a", 0, 0, 0], ["Si", "8i", 0.1575, 0.1575, 0.705], ["B", "4c", 0, 0.5, 0]], "relaxed_in": "r²SCAN", "starting_structure": "a calculated one, made by putting other elements into a structure from the Materials Project or the Crystallography Open Database and relaxing it with the learned potential PET-OMat"}, "ground_state": {"method": "r²SCAN", "program": "dft", "energy_above_hull_meV_per_atom": 2, "magnetic_order": "ferromagnetic"}, "notes_on_the_results": {"notes": ["With 2% less and more volume (steps of 0.02 in ln V), and the shape and atoms relaxed, in the same magnetic order, the pressure changes by +4.84 and −4.36 GPa, which is a bulk modulus of 230 GPa. Each 1% of volume changes a by 0.32% and c by 0.36%.", "The integral of the spin density's size, which is 0.57 μB per atom, changes by −2.65% when squeezed and by +2.91% when stretched, so d ln m/d ln V is 1.39. The net moment changes by −0.146 and +0.169 μB per formula unit."]}, "run_times": {"this_property": ["r²SCAN relaxation in a fixed cell, 5 runs (15 atoms, 648 k-points, spin-polarised): from 32 s (2 steps) to 64 s (4 steps) on 16 vCPUs (AMD EPYC), summing to 3.9 min."]}}